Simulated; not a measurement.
{"formula": "CsSbS2", "space_group": "P2_1/c", "property": "an insulator's gap by self-consistent GW, the same whatever the starting functional", "method": {"name": "QSGW, starting from the crystal as relaxed in r²SCAN+rVV10", "program": "VASP 6.6.1; our DFT code", "as_run": ["QSGW, by VASP on top of our DFT code's G₀W₀, on the structure that r²SCAN+rVV10 relaxed in our DFT code, without spin–orbit coupling or phonons. Starting from HSE06, the levels and orbitals are iterated in both G and the screening."], "by_quantity": ["band gap, least direct gap: QSGW"], "in_general": "Quasiparticle self-consistent GW iterates the levels and orbitals until they reproduce themselves, so it doesn't depend on the starting functional. Its screening lacks the attraction between electrons and holes and is too weak, so its gaps were 0.55 eV wider than measured ones on average over 154 crystals (Großmann and colleagues, 2025). Spin–orbit coupling and phonons, which both narrow gaps, are left out. Our DFT code calculates the first step and VASP the further cycles. Our own scripts extrapolate the first step in plane waves and k-points, add the cycles' change, corrected for their coarse mesh, and interpolate onto denser bands."}, "notes": ["QSGW, by VASP on top of our DFT code's G₀W₀, on the structure that r²SCAN+rVV10 relaxed in our DFT code, without spin–orbit coupling or phonons. Starting from HSE06, the levels and orbitals are iterated in both G and the screening."], "structure": {"cell": {"a": 7.539, "b": 9.802, "c": 7.121, "beta": 102.32}, "sites": [["Cs", "4e", 0.1564, 0.0688, 0.2896], ["Sb", "4e", 0.4059, 0.6675, 0.3617], ["S", "4e", 0.1849, 0.7452, 0.547], ["S", "4e", 0.3174, 0.0655, 0.8019]], "relaxed_in": "r²SCAN+rVV10", "starting_structure": "a measured one from the Crystallography Open Database"}, "values": {"band_gap_by_QSGW_in_eV": 3.6, "least_direct_gap_by_QSGW_in_eV": 3.76}, "notes_on_the_results": {"notes": ["Band gap by QSGW: 3.60 eV, indirect, from a point near k = (0.05, 0, 0.34) to the zone-boundary point k = (0.5, 0, 0). The least direct gap is 3.76 eV, at a point near k = (0.5, 0.33, 0). Here k is in the reciprocal axes of the conventional cell.", "Between the two edge states HSE06 gives a gap of 2.63 eV, one step of GW from it gives 3.31 and QSGW gives 3.60.", "Spin–orbit coupling narrows r²SCAN's gap by 0.03 eV, which isn't included."], "on_the_method": {"caveats": ["The numerical error is about ±0.12 eV, its largest part from interpolating between the mesh's k-points."], "uncertainty_of_the_calculation": {"band gap": "0.12 eV"}}}, "run_times": {"this_calculation": ["Our DFT code, G₀W₀@HSE06 quasiparticle energies with their ground state (16 atoms, 2×2×2 k-mesh, 1,239 bands, 100 eV screening cutoff): 82 s on 16 vCPUs (Intel Xeon).", "Our DFT code, G₀W₀@HSE06 quasiparticle energies with their ground state (16 atoms, 16 k-points, 1,239 bands, 100 eV screening cutoff): 2.4 min on 60 vCPUs (AMD EPYC).", "Our DFT code, G₀W₀@r²SCAN quasiparticle energies with their ground state, 2 runs (16 atoms, 2 k-points): 28 s (1,239 bands, 100 eV screening cutoff) and 99 s (1,340 bands, 105 eV screening cutoff) on 4 vCPUs (Intel Xeon).", "Our DFT code, G₀W₀@r²SCAN quasiparticle energies with their ground state (16 atoms, 2 k-points, 2,558 bands, 165 eV screening cutoff): 89 s on 16 vCPUs (Intel Xeon).", "Our DFT code, G₀W₀@r²SCAN quasiparticle energies with their ground state (16 atoms, 2 k-points, 4,978 bands, 260 eV screening cutoff): 4.7 min on 60 vCPUs (AMD EPYC).", "Our DFT code, r²SCAN+rVV10 single point with band energies (16 atoms, 20 k-points, bands at 2 k-points): 10 s on 4 vCPUs (Intel Xeon).", "Our DFT code, r²SCAN single point (16 atoms, 20 k-points): 7 s on 4 vCPUs (AMD EPYC).", "Our DFT code, r²SCAN single point (16 atoms, 90 k-points): 12 s on 16 vCPUs (Intel Xeon).", "Our DFT code, r²SCAN single point with band energies, 2 runs (16 atoms, 20 k-points): 7 s (bands at 61 k-points) and 12 s (bands at 66 k-points) on 16 vCPUs.", "Our DFT code, r²SCAN single point with band energies, 2 runs (16 atoms, 20 k-points): 7 s (bands at 4 k-points) and 11 s (bands at 15 k-points) on 4 vCPUs (AMD EPYC).", "Our DFT code, r²SCAN+SOC single point with band energies (16 atoms, 20 k-points, with a search for the band edges over many further k-points): 33 s on 16 vCPUs (Intel Xeon)."]}}